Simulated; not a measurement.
{"formula": "RhPd12Cu3", "space_group": "P4/mmm", "property": "orbital make-up of the electronic states", "method": {"name": "r²SCAN, with Löwdin's projections of the states", "program": "our DFT code", "known_error": "In our tests on 61 crystals, our DFT code and VASP agreed within 0.05 eV on a centre and 1 point on a share nine times in ten, but another choice of orbitals often changes a share by 10 to 60% of itself, and typically moves a centre by 0.1 eV, or by 0.3 for an early metal's d and 0.7 for a metal's p."}, "notes": ["Our DFT code projects the states on free atoms' orbitals, made orthogonal by Löwdin's method, and our own script averages over energy, so counts and shares are approximate.", "A shell's centre is the mean energy of the middle 80% of its filled states, over all its element's atoms, and its marks are the means around their 10% and 90% points. Its count includes its share of the bonds, so a formally empty shell has one too.", "Energies are from the Fermi level, and states are counted down to −12 eV. A shell may have gaps between its marks, so its centre is a mean and needn't be a level. Weight in a distant band can pull a mark far out, and the centre too.", "Densities of states are of both spins, and are converged to about 5%, except beside narrow peaks and in dips. Those at the Fermi level are averaged over about 0.1 eV, so beside a steep edge they take in its tail.", "The rest of the states lies in shells that aren't named, such as most elements' outer s, or in no orbital, as between the atoms. Most metals' empty p shells aren't projected on, so their neighbours' counts and shares take in part of that weight.", "The remaining notes are on the crystal's structure and ground state.", "r²SCAN can give a metal moments that are too large, or that the real one lacks, and can choose the wrong order."], "caution": "The crystal's structure or ground state is in some doubt; see the notes after the results.", "structure": {"cell": {"a": 3.857, "c": 15.38}, "sites": [["Rh", "1a", 0, 0, 0], ["Pd", "1c", 0.5, 0.5, 0], ["Pd", "1d", 0.5, 0.5, 0.5], ["Pd", "2h", 0.5, 0.5, 0.2522], ["Pd", "4i", 0, 0.5, 0.1278], ["Pd", "4i", 0, 0.5, 0.3762], ["Cu", "1b", 0, 0, 0.5], ["Cu", "2g", 0, 0, 0.2527]], "relaxed_in": "r²SCAN", "starting_structure": "a calculated one from the Alexandria database"}, "values": {"filled_shells": {"Rh 4d": {"electrons_per_atom": 8.2, "centre_eV": -2.48, "lower_mark_eV": -4.9, "upper_mark_eV": -0.4}, "Pd 4d": {"electrons_per_atom": 9.3, "centre_eV": -2.71, "lower_mark_eV": -4.8, "upper_mark_eV": -0.6}, "Cu 3d": {"electrons_per_atom": 9.8, "centre_eV": -2.03, "lower_mark_eV": -3.7, "upper_mark_eV": -0.8}}, "states_at_the_fermi_level_per_eV_per_atom": 1.04, "mean_states_per_eV_per_atom_in_ranges_from_the_fermi_level": {"−1.5 to 0 eV": 1.77, "−0.3 to 0 eV": 1.12, "0 to 0.3 eV": 0.87, "0 to 1.5 eV": 0.44}, "shares_at_the_fermi_level_percent": {"Pd 4d": 79, "Rh 4d": 10, "Cu 3d": 3, "the rest": 8}, "states_at_the_fermi_level_per_eV_per_atom_of_its_element": {"Rh 4d": 1.63, "Pd 4d": 1.09, "Cu 3d": 0.18}}, "ground_state": {"method": "r²SCAN", "program": "our DFT code", "energy_above_hull_meV_per_atom": 21, "magnetic_order": "ferromagnetic", "kind_of_order_is_decided_in_this_method": false}, "notes_on_the_results": {"notes": ["Within 1.5 eV of the Fermi level the density of states, per eV and atom and averaged over about 0.1 eV, is highest (2.49) at −0.70 eV. Within 1.5 eV of the Fermi level it is lowest (0.21) at +0.95 eV.", "The remaining notes are on the crystal's structure and ground state.", "The magnetic order is undecided, since the lowest states are too close to rank with confidence.", "The ground state leaves out spin–orbit coupling, which is strong on Rh, and can change or remove the moments, and with them the order and any gap."]}, "run_times": {"this_property": ["Our DFT code, r²SCAN single point with density of states, 2 runs (16 atoms, 1,445-point k-mesh for the density of states, spin-polarised): 57 s (243 k-points) and 98 s (784 k-points) on 16 vCPUs (AMD EPYC)."]}}